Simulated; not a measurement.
{"formula": "ZnIn5S8", "space_group": "F-43m", "property": "electron–phonon coupling and superconductivity", "method": {"name": "Harmonic phonons and their coupling to the electrons by linear response in r²SCAN, without spin–orbit coupling, and then the isotropic Eliashberg equations, with an assumed μ* of 0.13, the conventional value (arXiv:cond-mat/9604124), which we take at the phonons' root mean square energy", "program": "dft", "known_error": "In our tests on 39 superconductors it gave 0.3 to 5.5 times the measured transition temperature, and typically 1.3 times, on 20 its λ was typically 1.5 times the value inferred from experiment, and a few metals that hardly superconduct, or don't, got transitions of up to 12 K."}, "notes": ["The mesh of phonons stands for a supercell 15 Å wide. The electrons' smearing of 0.4 eV, with which the phonons were calculated, can hide a weak charge-density wave. For the sums over the Fermi surface, the phonons and their coupling were interpolated onto a much denser mesh.", "Our own script gets the gap at 0 K, which is Δ and not 2Δ, from the isotropic transition by Mitrović's fit, the coherence length from that gap, and the penetration depth from λ and the plasma energy, as means over directions for a crystal without defects."], "structure": {"cell": {"a": 10.836}, "sites": [["Zn", "4a", 0, 0, 0], ["In", "4c", 0.25, 0.25, 0.25], ["In", "16e", 0.6274, 0.6274, 0.6274], ["S", "16e", 0.3834, 0.3834, 0.3834], ["S", "16e", 0.8716, 0.8716, 0.8716]], "relaxed_in": "r²SCAN", "starting_structure": "a calculated one from the Alexandria database"}, "values": {"electron_phonon_coupling_lambda": 0.53, "lambda_by_the_element_that_moves": {"Zn": 0.03, "In": 0.23, "S": 0.27}, "three_lowest_branches_share_of_lambda_percent": 25, "most_strongly_coupled_share_of_the_zone_that_gives_half_of_lambda_percent": 36, "superconducting_temperature_K": 1.2, "superconducting_temperature_at_other_mu_star_K": {"0.10": 2.0, "0.16": 0.63}, "superconducting_temperature_anisotropic_K": 1.3, "superconducting_temperature_by_mcmillans_formula_K": 1.5, "superconducting_temperature_by_allen_and_dynes_formula_K": 1.6, "superconducting_gap_meV": 0.18, "gap_spread_percent": 45, "london_penetration_depth_nm": 84, "coherence_length_nm": 460, "sommerfeld_coefficient_with_phonon_enhancement_mJ_per_K2_per_mol_of_formula_units": 10, "states_of_both_spins_at_fermi_level_per_eV_per_atom": 0.2, "plasma_energy_eV": 2.9, "root_mean_square_fermi_speed_1e6_m_per_s": 0.6, "coupling_weighted_logarithmic_mean_phonon_energy_meV": 14, "coupling_weighted_root_mean_square_phonon_energy_meV": 22, "lambda_times_mean_square_phonon_energy_meV2": 250, "phonon_energy_below_which_half_of_lambda_lies_meV": 18, "highest_phonon_energy_meV": 41}, "ground_state": {"method": "r²SCAN", "program": "dft", "energy_above_hull_meV_per_atom": 44, "magnetic_order": "none"}, "notes_on_the_results": {"notes": ["The anisotropic transition temperature is from equations that let the gap vary over the Fermi surface, and follow the density of states away from the Fermi level. At a quarter of that temperature, the middle 90% of the states at the Fermi level have gaps of 0.14 to 0.23 meV, a spread of 45% of their mean.", "With an eighth of the points on the mesh for the Fermi surface, λ comes out within 1%, and the transition within 0.1 K. The full mesh's density of states is within 3% of the converged one. The phonons' own mesh wasn't refined.", "The remaining notes are on the crystal's structure and ground state.", "The ground state's Fermi level lies about 1.4 eV above a gap of about 1.2 eV, with 1 electron between them for every 14 atoms."]}, "run_times": {"this_property": ["r²SCAN single point (14 atoms, 3×3×3 k-mesh): 4 s on 4 vCPUs (AMD EPYC 9R45).", "r²SCAN single point (14 atoms, 7×7×7 k-mesh): 8 s on 16 vCPUs (AMD EPYC).", "r²SCAN relaxation (14 atoms, 5×5×5 k-mesh, 2 steps): 12 s on 4 vCPUs (Intel Xeon 6975P-C).", "r²SCAN DFPT electron–phonon coupling with its ground state, Boltzmann resistivity and Eliashberg equations (14 atoms, 4×4×4 k-mesh, 2×2×2 q-mesh, 12×12×12 fine k- and q-mesh): 17 min on 16 vCPUs (Intel Xeon).", "Together these used 4.6 vCPU-hours."]}}